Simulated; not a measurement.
{"formula": "RbUTaO6", "space_group": "Imma", "property": "relaxed structure and formation energy", "method": {"name": "r²SCAN", "program": "dft", "known_error": "On compounds of Pa to Cm in our tests, with or without rVV10, it missed over 50 measured formation enthalpies by 0.07 to 0.08 eV per atom and 147 volumes by 2.2% on average. Its competing phases and elements may have used any of our builds. Put on one zero, their energies agreed within 0.13 meV per atom in nine of ten, but about one magnetic run in fifty ended in another state."}, "notes": ["A learned potential took the relaxation's first steps, and DFT finished it. No distortion of lower symmetry was looked for, except any that an order of spins or orbitals brings, so the crystal may be unstable against one.", "The values with spin–orbit coupling rest on a further run, with no atom moved. All the others leave it out. With Pa to Cm we haven't tested the coupling's effect on the formation energy against measurement, and it can differ much between functionals and between programs.", "The hull is built from a list of measured and predicted phases of these elements, in the same method. Most of those were relaxed by a learned potential and then loosely by DFT, which in a few left the potential's cell as it was.", "In our tests the cohesive energies of 22 transition metals missed by 0.4 eV per atom on average, and a compound carries its elements' errors in proportion.", "In our tests the cohesive energies of Th to Cm missed by up to 1 eV per atom.", "A label such as O1 counts that element's sites, in the structure's order.", "The formation energy is relative to bcc Rb, α-U, bcc Ta and O₂ molecules.", "Our list of phases has no other structure of this formula, so none was compared.", "Uranium has no stable isotope, so this crystal is radioactive.", "Where empty 5f levels set the gap, that in r²SCAN can be far narrower than a hybrid functional's, and we haven't tested it against measurement.", "With spin–orbit coupling a gap in r²SCAN is usually too narrow, so it needn't be nearer the real one than the gap without."], "values": {"formation_energy_eV_per_atom": -3.059, "energy_above_hull_meV_per_atom": 22, "cohesive_energy_eV_per_atom": 6.53, "band_gap_eV": 2.03, "gap_is_direct": true, "least_direct_gap_eV": 2.03, "density_g_per_cm3": 6.38, "volume_Å3_per_atom": 17.37, "magnetic_order": "none", "formation_energy_with_spin_orbit_eV_per_atom": -3.088, "band_gap_with_spin_orbit_eV": 1.71, "least_direct_gap_with_spin_orbit_eV": 1.73, "dimensions_of_bonding": 3, "is_polar": false, "nearest_neighbours_Å": {"Ta–O": 1.95, "U–O": 2.06, "Rb–O": 3.15}, "neighbours": {"Rb": "12 O at 3.15 to 3.73 Å [6 more O at 4.06 to 4.15 Å]", "U": "6 O (4 at 2.06 and 2 at 2.12 Å) [UO₆ octahedron]", "Ta": "6 O (2 at 1.95 and 4 at 1.99 Å) [TaO₆ octahedron]", "O1": "2 Ta at 1.95 Å (145° apart) and 1 Rb at 3.15 Å", "O2": "2 U at 2.12 Å (136° apart) and 3 Rb (1 at 3.50 and 2 at 3.73 Å)", "O3": "1 Ta at 1.99 Å, 1 U at 2.06 Å and 2 Rb at 3.38 and 3.58 Å"}, "shortest_distances_of_other_pairs_Å": {"Ta–Ta": 3.72, "U–Ta": 3.81, "U–U": 3.92}, "lowest_mixture_of_other_formulas": [{"formula": "Rb2U2O7", "space_group": "Imma", "share_of_atoms": 0.489, "formation_energy_eV_per_atom": -3.064, "structure_is_by_analogy": true}, {"formula": "RbTa5O13", "space_group": "Pbcm", "share_of_atoms": 0.422, "formation_energy_eV_per_atom": -3.065, "structure_is_by_analogy": true}, {"formula": "UO3", "space_group": "I4/mmm", "share_of_atoms": 0.089, "formation_energy_eV_per_atom": -3.24, "structure_is_from": "our own calculations"}], "energy_above_that_mixture_meV_per_atom": 22}, "structure": {"cell": {"a": 7.438, "b": 7.846, "c": 10.717}, "sites": [["Rb", "4e", 0, 0.25, 0.5989], ["U", "4a", 0, 0, 0], ["Ta", "4c", 0.25, 0.25, 0.25], ["O", "4e", 0, 0.25, 0.305], ["O", "4e", 0, 0.25, 0.9259], ["O", "16j", 0.197, 0.0694, 0.1246]], "relaxed_in": "r²SCAN", "before_relaxation": {"source": "a calculated one from the Alexandria database", "space_group": "Imma", "cell": {"a": 7.506, "b": 7.896, "c": 10.816}, "sites": [["Rb", "4e", 0, 0.25, 0.6078], ["U", "4a", 0, 0, 0], ["Ta", "4c", 0.25, 0.25, 0.25], ["O", "4e", 0, 0.25, 0.3054], ["O", "4e", 0, 0.25, 0.9265], ["O", "16j", 0.1955, 0.0686, 0.1252]]}}, "notes_on_the_results": {"notes": ["Through its 6 O, U shares corners with 2 U (U–O–U 136°) and 4 Ta. Through its 6 O, Ta shares corners with 4 U and 2 Ta (Ta–O–Ta 145°). That count leaves out Rb.", "The Rb₂U₂O₇ in the mixture lies 12 meV per atom below a measured form, which is in space group P2_1/c (COD 1529012).", "No moments survive from a start with parallel spins.", "The band gap is direct, at the zone-boundary point k = (0, 0, 1). Here k is in the reciprocal axes of the conventional cell."]}, "run_times": {"relaxation_and_ground_state": ["The learned potential PET-OMat, first guess at the structure, which DFT may not use (18 atoms): 10 s on 4 vCPUs (AMD EPYC).", "r²SCAN single point, 3 runs (18 atoms): from 10 s (3×3×3 k-mesh) to 25 s (3×3×3 k-mesh, spin-polarised) on 4 vCPUs, summing to 54 s.", "r²SCAN relaxation (18 atoms, 3×3×3 k-mesh, 8 steps): 59 s on 4 vCPUs (AMD EPYC).", "r²SCAN single point with band energies (18 atoms, 3×3×3 k-mesh, bands at 56 k-points): 11 s on 16 vCPUs (Intel Xeon).", "r²SCAN single point with band energies (18 atoms, 3×3×3 k-mesh, bands at 23 k-points): 15 s on 4 vCPUs (AMD EPYC).", "r²SCAN+SOC single point with band energies, 2 runs (18 atoms, 3×3×3 k-mesh): 10 s (bands at 9 k-points) and 28 s (with a search for the band edges over many further k-points) on 16 vCPUs.", "Together these used 22 vCPU-minutes."]}}